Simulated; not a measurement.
{"formula": "BaZn2As2", "space_group": "Pnma", "property": "an insulator's quasiparticle gap, as photoemission measures it", "method": {"name": "G₀W₀, starting from the crystal as relaxed in r²SCAN", "program": "dft", "settings": {"start": "PBE"}, "as_run": ["G₀W₀ from PBE, by the DFT code, on the structure that r²SCAN relaxed in the DFT code, with the screening's full dependence on frequency and without spin–orbit coupling or phonons."], "by_quantity": ["band gap, least direct gap: G₀W₀ from PBE"], "in_general": "One step of many-body perturbation theory corrects a starting functional's band edges for screened exchange and correlation. Excitons, phonons and spin–orbit coupling, which usually lower absorption edges, are left out. Started from r²SCAN it averaged 0.1 eV above 24 simple solids' measured gaps, and started from HSE06 0.3, scattering by 0.2. From r²SCAN, shallow filled d levels left gaps too narrow, by 1.4 eV in CuCl and 0.5 in ZnO, probably partly because our basis is incomplete. The DFT code calculates the quasiparticle levels. Our own scripts extrapolate them in plane waves and k-points, interpolate the corrections onto the crystal's denser bands, and for heavy atoms may estimate spin–orbit coupling from its effect in r²SCAN.", "caveats": ["One step of GW depends on its start. From PBE it usually leaves gaps too narrow, most with shallow filled d levels, or where it more than doubles PBE's gap."]}, "notes": ["G₀W₀ from PBE, by the DFT code, on the structure that r²SCAN relaxed in the DFT code, with the screening's full dependence on frequency and without spin–orbit coupling or phonons."], "caution": "Some of these results are doubtful; see the notes after them.", "values": {"band_gap_by_G₀W₀_from_PBE_in_eV": 0.83, "least_direct_gap_by_G₀W₀_from_PBE_in_eV": 0.83, "excess_of_the_least_direct_gap_over_the_band_gap_by_G₀W₀_from_PBE_in_eV": 0}, "structure": {"cell": {"a": 10.032, "b": 4.246, "c": 10.874}, "sites": [["Ba", "4c", 0.247, 0.25, 0.3262], ["Zn", "4c", 0.048, 0.25, 0.6172], ["Zn", "4c", 0.099, 0.25, 0.0505], ["As", "4c", 0.3504, 0.25, 0.0399], ["As", "4c", 0.4788, 0.25, 0.6595]], "relaxed_in": "r²SCAN", "starting_structure": "a measured one from the Crystallography Open Database"}, "notes_on_the_results": {"notes": ["Band gap by G₀W₀: 0.83 eV, direct, at Γ.", "In PBE, G₀W₀'s two edge states lie 0.27 eV apart. With bare exact exchange in place of PBE's exchange and correlation they would lie 5.0 eV apart, so screening takes back 4.2 eV. The quasiparticles' weights Z are 0.75 at the top and 0.77 at the bottom.", "Convergence: 48 k-points, with the screening and the empty bands cut off at 100 eV, give an unconverged 0.64 eV. Extrapolating the mesh, from 12 and 48 points, changes that by +0.03 eV. Extrapolating the basis, by runs with harder PAW files and cutoffs of up to 260 eV on a coarser mesh, and by a remainder that is fitted to higher cutoffs in small cells, changes it by +0.15 eV. The numerical error is about ±0.06 eV, mostly from the basis.", "So narrow a gap in PBE screens too strongly, and one step of GW from it is unreliable. Spin–orbit coupling narrows r²SCAN's gap by 0.06 eV."], "on_the_method": {"caveats": ["So narrow a gap in PBE screens too strongly, and one step of GW from it is unreliable.", "The numerical error is about ±0.06 eV, mostly from the basis."], "uncertainty_of_the_calculation": {"band gap": "0.06 eV"}}}, "run_times": {"this_calculation": ["G₀W₀@PBE quasiparticle energies with their ground state, 3 runs (20 atoms): from 3.0 min (2 k-points, 1,180 bands, 100 eV screening cutoff) to 10 min (6 k-points, 1,180 bands, 100 eV screening cutoff) on 4 vCPUs (AMD EPYC), summing to 19 min.", "G₀W₀@PBE quasiparticle energies with their ground state, 2 runs (20 atoms): 6.2 min (2 k-points, 2,389 bands, 165 eV screening cutoff) and 26 min (12 k-points, 1,180 bands, 100 eV screening cutoff) on 16 vCPUs.", "G₀W₀@PBE quasiparticle energies with their ground state, 2 runs (20 atoms): 18 min (2 k-points, 4,570 bands, 260 eV screening cutoff) and 62 min (48 k-points, 1,180 bands, 100 eV screening cutoff) on 60 vCPUs (Intel Xeon).", "r²SCAN single point with band energies, 2 runs (20 atoms, 60 k-points): 27 s (bands at 5 k-points) and 33 s (bands at 7 k-points) on 4 vCPUs (AMD EPYC).", "r²SCAN+SOC single point with band energies (20 atoms, 32 k-points, with a search for the band edges over many further k-points): 53 s on 16 vCPUs (AMD EPYC).", "Together these used 90 vCPU-hours."]}}